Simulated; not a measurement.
{"formula": "K2Al2Si3O10", "space_group": "Fdd2", "property": "lattice thermal conductivity", "of": {"temperature_K": 300}, "method": {"name": "the phonons' Boltzmann equation with three-phonon, four-phonon and isotope scattering, and wave-like tunnelling between branches, on forces from r²SCAN", "program": "The DFT code, phono3py 4.13 and FourPhonon 1.3, with our own scripts for the force constants", "known_error": "In our tests near 300 K, some in PBEsol, crystals that were too anharmonic for this method or had imaginary modes came out at 0.3 to 4 times the measured value."}, "notes": ["The crystal is taken as perfectly ordered, and any mixing of its elements on one kind of site, as in a solid solution, would usually lower the conductivity, and greatly if their masses differ widely.", "An element's sites are numbered in the order in which the structure lists them.", "Wavevectors q are in the reciprocal axes of the conventional cell. After ≡ comes the shortest equivalent one.", "The remaining notes are on the crystal's structure and ground state.", "The gap in r²SCAN is typically 20 to 30% too narrow, by our tests."], "caution": "Some of these results are doubtful; see the notes after them.", "values": {"conductivity_W_per_m_K": null}, "structure": {"cell": {"a": 16.891, "b": 18.171, "c": 6.496}, "sites": [["K", "16b", 0.0504, 0.1836, 0], ["Al", "16b", 0.035, 0.0977, 0.4847], ["Si", "8a", 0, 0, 0.8671], ["Si", "16b", 0.1063, 0.4716, 0.7427], ["O", "16b", 0.0422, 0.0637, 0.7353], ["O", "16b", 0.0524, 0.1936, 0.476], ["O", "16b", 0.0613, 0.4193, 0.9046], ["O", "16b", 0.0671, 0.4613, 0.5121], ["O", "16b", 0.1015, 0.057, 0.3095]], "relaxed_in": "r²SCAN", "starting_structure": "a calculated one from the Materials Project"}, "ground_state": {"method": "r²SCAN", "program": "dft", "energy_above_hull_meV_per_atom": 23, "magnetic_order": "none"}, "notes_on_the_results": {"notes": ["The conductivity isn't settled, since the calculation gives its phonons a mean width of 8.0% of their frequencies, which is too wide for the method, whose limit is 8%. That width may be the method's error, since the crystal has stiff bonds, with phonons up to 1138 cm⁻¹, and where such bonds swing, as in a molecular ion, this method can overstate four-phonon scattering. Without four-phonon scattering, whose calculated rates are unsure once they are so high, the mean width would be 4.9%. The fitted force constants give no imaginary phonon.", "The solution itself came to 1.09 W/(m K), as a mean over directions. That and the figures below may be far off, and count as no values. In our tests, crystals that were too anharmonic mostly came out at 0.4 to 0.9 times their measured conductivities, but CuI at 4 times. The force constants were fitted to the forces in 70 randomly displaced supercells, with Born charges found by perturbation theory with r²SCAN.", "By direction, the solution came to 0.74 W/(m K) along a, 0.91 along b and 1.63 along c.", "The heat capacity is 1.86 MJ/(m³ K). In displacements as large as classical thermal motion's, the cubic forces are 14% of the harmonic ones. The strongest bonds set that figure, which says little of a loosely held atom. Over all the modes, most of which carry little heat, the phonons' widths are on average 8.0% of their frequencies, and would be 4.9% without four-phonon scattering. Four-phonon collisions make 20% of the scattering of those that carry the heat.", "Half of the heat is carried by phonons below 248 cm⁻¹, and nine tenths below 590, in a spectrum that reaches 1138 and whose widest gap runs from 785 to 926. Half is carried by free paths of over 1.1 nm, in modes that hold 11% of the heat capacity. Half is carried by phonons that are faster than 1.7 km/s, and half by those that live longer than 0.72 ps. These medians follow whichever modes still carry the heat, so more scattering can raise them. Those figures are of the mean over directions. In the worst one, half of the heat is carried by modes that hold 2.6% of the heat capacity, and the carriers' velocities have a median component that way of 1.1 km/s, and their lifetimes a median of 0.77 ps. In the best, those are 6.9%, 1.7 km/s and 0.70 ps.", "By frequency, in steps of 100 cm⁻¹ from zero, the shares of the heat are 18, 17, 27, 16, 8, 5 and 6%, with 3% above 700. By branch, counted from the lowest at each wavevector, the first 6 carry 3, 3, 4, 1, 1 and 2%, and the other 96 together 86%.", "These are the 8 modes with the largest shares of the heat on this mesh of 180 wavevectors, each with its number of equivalent wavevectors, its frequency, speed and lifetime, and their joint share: branch 3 at q = (1/3, 0, 0), ×2, 28 cm⁻¹, 4.0 km/s, 6.2 ps, 2.7%; branch 2 at q = (1/3, 0, 0), ×2, 24 cm⁻¹, 3.4 km/s, 3.3 ps, 1.1%; branch 3 at q = (0, 1/3, 0), ×2, 27 cm⁻¹, 3.6 km/s, 2.1 ps, 0.7%; branch 33 at q = (1/3, 2/3, 2/5), ×8, 226 cm⁻¹, 3.2 km/s, 0.76 ps, 0.6%; branch 2 at q = (0, 1/3, 1/5), ×4, 33 cm⁻¹, 2.3 km/s, 1.4 ps, 0.5%; branch 1 at q = (1/3, 0, 1/5), ×4, 33 cm⁻¹, 2.2 km/s, 1.5 ps, 0.5%; branch 6 at q = (1/3, 2/3, 1/5), ×8, 64 cm⁻¹, 2.2 km/s, 1.1 ps, 0.5%; branch 2 at q = (1/3, 1/3, 0), ×4, 23 cm⁻¹, 2.3 km/s, 1.9 ps, 0.5%. The modes nearest Γ also stand for the longer waves that the mesh misses, so their shares, and those of the lowest frequencies, depend on the mesh. The four-phonon rates are sampled at random, so the lifetime and share of a mode that is scattered mostly that way can be far off.", "It would be 14% higher without four-phonon scattering, the same with one isotope of each element, and 2% higher by relaxation times. Tunnelling between modes gives 56% of it, or 0.61 W/(m K), which is left out of the shares of the heat above. In grains of 100 nm, whose walls scatter every phonon, it is 1.09 W/(m K), or 100% as much. That includes 0.62 W/(m K) of tunnelling, which was calculated again with the walls' scattering added to the modes' widths. Of the heat in those grains, tunnelling aside, half is carried below 249 cm⁻¹ and nine tenths below 590, and the lowest three branches carry 9%. With tunnelling, the conductivity within such a grain is 0.72 W/(m K) along a, 0.91 along b and 1.62 along c. Tunnelling isn't calculated again for the mean values without four-phonon scattering and with one isotope of each element, but is held at 0.61 W/(m K).", "By the fitted force constants, the lowest optical mode at Γ is 40 cm⁻¹, with 68% of its kinetic energy on K and 30% on O (10% on O4); and the lowest mode of the waves that double the cell, at the zone-boundary point q = (0, 0, 1) ≡ (1, 1, 0), is 35 cm⁻¹, with 75% of its kinetic energy on K and 14% on O. Under 40 cm⁻¹ the fit can be off by tens of cm⁻¹, and can hide a weak instability. A mode can be low because its atoms are heavy, so these shares needn't show which atom is held most loosely.", "At 300 K its phonons are strongly damped. Heat then also shifts their frequencies, which is left out, and can change the value by a third or more. The widths and the four-phonon share may be too high, and the conductivity too low, since the crystal has stiff bonds, with phonons up to 1138 cm⁻¹, and where such bonds swing, as in a molecular ion, this method can overstate four-phonon scattering.", "A separate calculation of its harmonic spectrum, by frozen waves, found no imaginary mode at its own wavevectors."]}, "run_times": {"this_property": ["Drawing of randomly displaced supercells: 4 s on 4 vCPUs (AMD EPYC).", "r²SCAN single point, 72 runs: from 6 s (170 atoms, 1 k-point) to 35 s (170 atoms, 4 k-points) on 16 vCPUs (AMD EPYC), summing to 19 min.", "r²SCAN single point, 2 runs (102 atoms, 1 k-point): 16 to 17 s each on 4 vCPUs (AMD EPYC).", "r²SCAN DFPT permittivity and Born charges with their ground state (34 atoms, 24 k-points, further k-points of its own for the field's response): 27 s on 16 vCPUs (AMD EPYC).", "phono3py and FourPhonon, phonon Boltzmann transport with three-phonon scattering and randomly sampled four-phonon processes, after a fit of force constants to given forces (34 atoms, 180 three-phonon q-points): 14 min on 16 vCPUs (AMD EPYC).", "Together these used 9.1 vCPU-hours."]}}